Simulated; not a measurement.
{"formula": "ZnAl2O4", "space_group": "Fd-3m", "property": "Bader charges", "method": {"name": "r²SCAN, with Bader's analysis of the density", "program": "our DFT code", "known_error": "In our tests on over 100 crystals, our DFT code's and VASP's mean charges of an element differed by 0.01 e in the median, and by about 0.3 e at most, in perchlorates, where our DFT code's match a calculation with all the electrons."}, "notes": ["A Bader charge is not an oxidation state: in a salt it's usually smaller, and in an alloy it also counts how the atoms share the space.", "Our own script averages the atoms' charges, and gives any maximum of the density on a bond between two like atoms of a non-metal or metalloid to those atoms.", "The remaining notes are on the crystal's structure and ground state.", "The gap in r²SCAN is typically 20 to 30% too narrow, by our tests."], "structure": {"origin_choice": 2, "cell": {"a": 8.079}, "sites": [["Zn", "8a", 0.125, 0.125, 0.125], ["Al", "16d", 0.5, 0.5, 0.5], ["O", "32e", 0.2641, 0.2641, 0.2641]], "relaxed_in": "r²SCAN", "starting_structure": "a measured one from the Crystallography Open Database"}, "values": {"mean_charges_e": {"Zn": 1.33, "Al": 2.59, "O": -1.63}, "mean_basin_volumes_Å3": {"Zn": 10.1, "Al": 3.2, "O": 12.4}}, "ground_state": {"method": "r²SCAN", "program": "our DFT code", "energy_above_hull_meV_per_atom": 0, "magnetic_order": "none"}, "run_times": {"this_property": ["Our DFT code, r²SCAN single point with Bader charges (14 atoms, 7×7×7 k-mesh): 9 s on 4 vCPUs (Intel Xeon)."]}}